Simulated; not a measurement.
{"formula": "W3Fe3N", "space_group": "Fd-3m", "property": "magnetic moments under pressure", "method": {"name": "r²SCAN, from cells of slightly less and more volume with the shape and atoms relaxed, at 0 K", "program": "dft", "known_error": "In our tests of r²SCAN on three strongly magnetic metals, the net moment's fall with pressure was within 12% of the measured one in two of them, but three times too small in YFe₂, and in 29 crystals whose d ln m/d ln V was 1 or more, another meta-GGA found no magnetic order in half, and typically differed by a factor of two in the rest."}, "notes": ["The values leave out spin–orbit coupling.", "The remaining notes are on the crystal's structure and ground state.", "r²SCAN can give a metal moments that are too large, or that the real one lacks, and can choose the wrong order.", "r²SCAN puts the magnetic metals Cr, Fe and Co too low in energy beside many of their compounds, so this crystal's energy above the hull may be too high."], "caution": "Some of these results are doubtful; see the notes after them.", "structure": {"origin_choice": 2, "cell": {"a": 11.128}, "sites": [["W", "48f", 0.4282, 0.125, 0.125], ["Fe", "16c", 0, 0, 0], ["Fe", "32e", 0.2069, 0.2069, 0.2069], ["N", "16d", 0.5, 0.5, 0.5]], "relaxed_in": "r²SCAN", "starting_structure": "a calculated one from the Materials Project"}, "values": {"log_moment_slope_with_log_volume": null, "hydrostatic_bulk_modulus_GPa": 238}, "ground_state": {"method": "r²SCAN", "program": "dft", "energy_above_hull_meV_per_atom": 92, "magnetic_order": "ferromagnetic"}, "notes_on_the_results": {"notes": ["With 2% less and more volume (steps of 0.02 in ln V), and the shape and atoms relaxed, in the same magnetic order, the pressure changes by +4.45 and −5.07 GPa, which is a bulk modulus of 238 GPa.", "The integral of the spin density's size, which is 1.29 μB per atom, changes by −6.09% when squeezed and by +2.80% when stretched. Those make no single slope, as where the spin state changes. The squeezed side alone gives a d ln m/d ln V of 3.05 and the stretched side 1.40, and neither counts as a result.", "Its elastic constants didn't settle whether the structure is mechanically stable, and these results are for it with its symmetry kept."]}, "run_times": {"this_property": ["r²SCAN relaxation in a fixed cell, 3 runs (28 atoms, 7×7×7 k-mesh, spin-polarised): from 56 s (3 steps) to 78 s (5 steps) on 16 vCPUs (AMD EPYC), summing to 3.3 min."]}}